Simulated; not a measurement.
{"formula": "Ag2NiGaF7", "space_group": "Imma", "property": "band gap", "method": {"name": "HSE06, without phonons or spin–orbit coupling", "program": "dft", "known_error": "In our tests on 44 magnetic insulators of 3d metals, HSE06 missed the measured gap, mostly an edge of absorption, by 0.7 eV on average, and was usually too wide."}, "notes": ["Excitations within a partly filled d shell can absorb light far below this gap.", "Coordinates of k are in the reciprocal axes of the conventional cell.", "The remaining notes are on the crystal's structure and ground state.", "r²SCAN+U can choose the wrong magnetic order, or give one to a crystal that really has none."], "values": {"band_gap_eV": 3.65, "gap_type": "indirect, but nearly direct", "valence_top_at": "zone-boundary point k = (0.5, 0, 0.5)", "conduction_bottom_at": "Γ", "least_direct_gap_eV": 3.67, "least_direct_gap_at": "Γ", "sizes_of_the_largest_moments_within_atomic_spheres_μB": {"Ni": 1.76}}, "structure": {"cell": {"a": 7.264, "b": 10.22, "c": 7.688}, "sites": [["Ag", "4a", 0, 0, 0], ["Ag", "4c", 0.25, 0.25, 0.25], ["Ni", "4d", 0.25, 0.25, 0.75], ["Ga", "4b", 0, 0, 0.5], ["F", "4e", 0, 0.25, 0.8532], ["F", "8h", 0, 0.0906, 0.2832], ["F", "16j", 0.1892, 0.114, 0.5715]], "relaxed_in": "r²SCAN+U (U = 2.4 eV on Ni)", "starting_structure": "a calculated one from the Materials Cloud three-dimensional crystals database, as copied in the data set Massive Atomic Diversity"}, "ground_state": {"method": "r²SCAN+U", "program": "dft", "energy_above_hull_meV_per_atom": 2, "band_gap_eV": 2.07, "magnetic_order": "antiferromagnetic"}, "run_times": {"this_property": ["HSE06 single point with band energies (22 atoms, 3×3×3 k-mesh, bands at 2 k-points, spin-polarised): 59 s on 16 vCPUs (AMD EPYC)."]}}